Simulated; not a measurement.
{"formula": "TiCo2", "space_group": "Fd-3m", "property": "dilute substitutional solute", "of": {"solute": "Bi"}, "method": {"name": "r²SCAN supercell, relaxed in a fixed cell and corrected for its strain", "program": "dft", "known_error": "In pure non-magnetic metals, plain r²SCAN missed 22 measured heats of solution by 0.13 eV on average and up to 0.5, 32 changes of volume by 0.6 Å³ and up to 3.8, with transition metals' the worst, and 18 bindings with a vacancy by 0.07 eV and up to 0.2, and all three heats at saturation were 0.3 to 0.7 eV too high; no compound was checked; no magnet was checked in this functional."}, "notes": ["The remaining notes are on the crystal's structure and ground state.", "r²SCAN puts the magnetic metals Cr, Fe and Co too low in energy beside many of their compounds, so one that has been made can seem unstable, most of all where that element is among its competing phases.", "r²SCAN can give a metal moments that are too large, or that the real one lacks, and can choose the wrong order."], "values": {"replaces": "Ti", "heat_of_solution_from_its_element_eV": 1.06, "chemical_potential_of_the_replaced_atom_for_that_heat_from_its_element_eV": -0.82, "heat_of_solution_at_saturation_eV": 1.06, "change_of_volume_Å3_per_solute_atom": 7.0}, "structure": {"origin_choice": 2, "cell": {"a": 6.688}, "sites": [["Ti", "8a", 0.125, 0.125, 0.125], ["Co", "16d", 0.5, 0.5, 0.5]], "relaxed_in": "r²SCAN", "starting_structure": "a measured one from the Crystallography Open Database"}, "ground_state": {"method": "r²SCAN", "program": "dft", "energy_above_hull_meV_per_atom": 48, "magnetic_order": "ferrimagnetic"}, "notes_on_the_results": {"notes": ["One atom of Bi took the place of one of Ti or Co in a ferrimagnetic supercell of 48 atoms that repeats every 9.5 Å, and the atoms were relaxed in the fixed cell. Each of two unlike sites was calculated.", "Its heat of solution on Ti is 1.06 eV, counted from rhombohedral Bi (space group R-3m). By these energies the host lies above a mixture of other phases, and so can't grow in equilibrium. The conditions that those would set stand in for its growth, with a chemical potential, counted from the element at 0 K, of −0.82 eV for Ti. The heat would be 2.61 eV on Co. None of the compounds of Bi that were calculated would form first in that growth, so the heat at saturation is the same. The higher the heat at saturation, the less dissolves. The host lies 48 meV per atom above its competing phases of other formulas, and is taken as level with them for the chemical potentials, which is a convention: setting them by the host and some of those phases could move a heat by many times that much.", "With the Bi on Ti, relaxing moves the nearest atoms: 12 Co by 0.07 Å outwards; 4 Ti by 0.04 Å outwards. The Bi stays on the site, and as nearest neighbours has 12 Co at 2.84 Å and 4 Ti at 2.94 Å. By the cell's stress and the host's bulk modulus, each atom of Bi would swell the crystal by 7.0 Å³, or 56% of a mean atom's volume. For the fixed cell's strain, 0.03 eV has been taken off its energy there. The Bi has next to no moment. It changes the crystal's net moment by +0.52 μB.", "On Co the Bi would change the volume by +15.3 Å³, and has 6 Co at 2.50 Å and 6 Ti at 2.90 Å.", "No site between the atoms was calculated. Each cell was relaxed again after the Bi had been pushed 0.3 Å off its place, so that no symmetry could hold it. That gained no more than 0.02 eV. A lower form may still have been missed. Zero-point motion and the entropy of vibrations are left out."]}, "run_times": {"this_property": ["Choice of a supercell: 3 s on 16 vCPUs (Intel Xeon).", "r²SCAN single point, 3 runs (6 atoms, 12×12×12 k-mesh, spin-polarised): 12 to 15 s each on 4 vCPUs (AMD EPYC), summing to 40 s.", "r²SCAN single point, 2 runs (48 atoms, 6×6×6 k-mesh, spin-polarised): 82 s to 1.8 min each on 16 vCPUs (AMD EPYC).", "r²SCAN relaxation in a fixed cell, 6 runs (48 atoms, 3×3×3 k-mesh, spin-polarised): from 28 s (4 steps) to 2.5 min (5 steps) on 16 vCPUs (AMD EPYC), summing to 7.3 min.", "Together these used 2.9 vCPU-hours.", "Its runs, timed or not, include those on the perfect crystal, but not any shared ones behind its elements' energies and its competing phases."]}}